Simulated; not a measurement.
{"formula": "HgV2Cl4", "space_group": "C2/m", "property": "refractive index and optical absorption", "method": {"name": "r²SCAN+U+rVV10 by independent particles, moved to HSE06's gap, without excitons, local fields, phonons or spin–orbit coupling", "program": "dft", "known_error": "We have no test on magnets, and in our tests on 54 other crystals with direct gaps over 1.2 eV, it missed the refractive index measured below the gap by 3% on average."}, "notes": ["In a magnet one shift for all transitions is crude, and those within an ion's own shell, which colour many such crystals, are missing. Its magnetic order, with its orbitals, has less symmetry than the given structure, and so adds to any difference between polarisations. Domains, or warmth, would average that part out. Local fields would lower the index and the absorption most for light polarised perpendicular to its layers. In our tests on four layered semiconductors, that index less the one within the layers was 0.2 to 0.6 too high, so a large birefringence may be half the real one, and a small one many times too small or of the wrong sign. If p, d or f levels of Hg form a band edge, spin–orbit coupling mixes them, which can brighten a weak or forbidden transition, though not one that parity forbids, and can shrink the spread between polarisations.", "The onsets share the error of HSE06's gap. In our tests on 44 magnetic insulators of 3d metals, HSE06 missed the measured gap, mostly an edge of absorption, by 0.7 eV on average, and was usually too wide.", "The remaining notes are on the crystal's structure and ground state.", "A non-collinear magnetic order, of which none was calculated, may be lower.", "In our tests on five chlorides and bromides, the gap in r²SCAN with a U was up to 1.5 eV too narrow.", "r²SCAN+U+rVV10 can choose the wrong magnetic order, or give one to a crystal that really has none."], "caution": "The crystal's structure or ground state is in some doubt; see the notes after the results.", "values": {"refractive_index_at_long_wavelengths": 1.89, "electronic_permittivity": 3.58, "refractive_index_at_589_nm": 1.96, "refractive_index_at_589_nm_by_polarisation": {"nearly perpendicular to the bc plane": 1.88, "at 7° from c": 1.9, "along b": 2.09}, "birefringence_at_long_wavelengths": 0.155, "birefringence_at_589_nm": 0.216, "abbe_number": 16, "onset_of_direct_absorption_at_1_per_μm_eV": 3.29, "onset_above_band_gap_eV": 0.01, "onset_of_direct_absorption_at_10_per_μm_eV": 3.81, "direct_absorption_at_589_nm_per_μm": 0, "efficiency_of_an_ideal_solar_cell_0.5_μm_thick_by_direct_absorption_percent": 2.2}, "structure": {"cell": {"a": 18.851, "b": 3.536, "c": 6.236, "beta": 108.73}, "sites": [["Hg", "2a", 0, 0, 0], ["V", "4i", 0.2496, 0, 0.2495], ["Cl", "4i", 0.1716, 0, 0.8419], ["Cl", "4i", 0.3283, 0, 0.6558]], "relaxed_in": "r²SCAN+U+rVV10 (U = 1 eV on V)", "starting_structure": "a calculated one from the Alexandria database"}, "ground_state": {"method": "r²SCAN+U+rVV10", "program": "dft", "energy_above_hull_meV_per_atom": 82, "magnetic_order": "antiferromagnetic"}, "notes_on_the_results": {"notes": ["Every transition is moved up by 0.47 eV, which makes the least direct gap 3.29 eV, as in HSE06. That is also its band gap, to within 0.02 eV.", "The transition across r²SCAN+U+rVV10's least direct gap is weak: its Kane energy 2|p|²/m is 0.92 eV, as a mean over polarisations. The first transition at that point whose mean Kane energy is 1 eV or more lies 0.56 eV higher.", "Some polarisation reaches 1 per μm at 3.29 eV, and at 3.77 eV all of them do, a spread of 0.48 eV. The first polarisation lies nearly perpendicular to the ac plane and the last at 5° from c, 84° apart.", "Up to 10 eV, the mean ε₂, smoothed by 0.1 eV, has peaks of 2.6 at 3.9 eV, 2.0 at 5.0 eV, 4.2 at 6.9 eV and 4.3 at 8.0 eV.", "The remaining notes are on the crystal's structure and ground state.", "In its magnetic order, a distortion strains the crystal by up to 0.6% and shifts atoms by up to 0.05 Å, which is averaged out in the structure that is given."]}, "run_times": {"this_property": ["HSE06 single point with band energies (14 atoms, 24 k-points, bands at 7 k-points, spin-polarised): 53 s on 16 vCPUs (Intel Xeon).", "PBEsol+U single point (14 atoms, 8 k-points, spin-polarised): 10 s on 4 vCPUs (Intel Xeon).", "HSE06 single point (14 atoms, 24 k-points, spin-polarised): 41 s on 16 vCPUs (Intel Xeon).", "r²SCAN+U+rVV10 single point with independent-particle optics (14 atoms, 120 k-points, 164 bands, k·p interpolation between the k-points, spin-polarised): 2.4 min on 16 vCPUs (Intel Xeon).", "r²SCAN+U+rVV10 single point with independent-particle optics (14 atoms, 120 k-points, 1 k-point for the optics, 50 empty bands, spin-polarised): 80 s on 16 vCPUs (Intel Xeon).", "Together these used 86 vCPU-minutes."]}}